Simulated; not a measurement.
{"formula": "CaZnOSe", "space_group": "P6_3mc", "property": "lattice thermal conductivity", "of": {"temperature_K": 600}, "method": {"name": "the phonons' Boltzmann equation with three-phonon, four-phonon and isotope scattering, and wave-like tunnelling between branches, on forces from r²SCAN", "program": "The DFT code, phono3py 4.13 and FourPhonon 1.3, with our own scripts for the force constants", "known_error": "In our tests near 300 K, some in PBEsol, crystals that were too anharmonic for this method or had imaginary modes came out at 0.3 to 4 times the measured value."}, "notes": ["The crystal is taken as perfectly ordered, and any mixing of its elements on one kind of site, as in a solid solution, would usually lower the conductivity, and greatly if their masses differ widely.", "Wavevectors q are in the reciprocal axes of the conventional cell.", "The remaining notes are on the crystal's structure and ground state.", "The gap in r²SCAN is typically 20 to 30% too narrow, by our tests."], "caution": "Some of these results are doubtful; see the notes after them.", "values": {"conductivity_W_per_m_K": null}, "structure": {"cell": {"a": 3.862, "c": 11.58}, "sites": [["Ca", "2b", "1/3", "2/3", 0], ["Zn", "2a", 0, 0, 0.2161], ["O", "2a", 0, 0, 0.0522], ["Se", "2b", "1/3", "2/3", 0.3035]], "relaxed_in": "r²SCAN", "starting_structure": "a calculated one, made by putting other elements into a structure from the Materials Project or the Crystallography Open Database and relaxing it with the learned potential PET-OMat"}, "ground_state": {"method": "r²SCAN", "program": "dft", "energy_above_hull_meV_per_atom": 24, "magnetic_order": "none"}, "notes_on_the_results": {"notes": ["The conductivity isn't settled, since in displacements as large as thermal motion's at 600 K the cubic forces are 31.4% of the harmonic ones, and we trust force constants of the lattice at rest only up to 30%. Its phonons' widths are on average 4.1% of their frequencies. The fitted force constants give no imaginary phonon.", "The solution itself came to 2.55 W/(m K), as a mean over directions. That and the figures below may be far off, and count as no values. In our tests, crystals that were too anharmonic mostly came out at 0.4 to 0.9 times their measured conductivities, but CuI at 4 times. The force constants were fitted to the forces in 108 randomly displaced supercells, with Born charges found by perturbation theory with r²SCAN.", "By direction, the solution came to 2.84 W/(m K) in the plane of a and b, and 1.97 along c.", "The heat capacity is 2.15 MJ/(m³ K). In displacements as large as classical thermal motion's, the cubic forces are 31% of the harmonic ones. The strongest bonds set that figure, which says little of a loosely held atom. Over all the modes, most of which carry little heat, the phonons' widths are on average 4.1% of their frequencies, and would be 2.7% without four-phonon scattering. Four-phonon collisions make 20% of the scattering of those that carry the heat.", "Half of the heat is carried by phonons below 58 cm⁻¹, and nine tenths below 204, in a spectrum that reaches 606 and whose widest gap runs from 421 to 513. Half is carried by free paths of over 10 nm, in modes that hold 1.7% of the heat capacity. Half is carried by phonons that are faster than 2.5 km/s, and half by those that live longer than 4.2 ps. These medians follow whichever modes still carry the heat, so more scattering can raise them.", "By frequency, in steps of 50 cm⁻¹ from zero, the shares of the heat are 42, 29, 10, 9, 3, 2, 0 and 2%, with 3% above 400. By branch, counted from the lowest at each wavevector, the first 6 carry 19, 20, 19, 6, 6 and 2%, and the other 18 together 28%.", "These are the 8 modes with the largest shares of the heat on this mesh of 1,445 wavevectors, each with its number of equivalent wavevectors, its frequency, speed and lifetime, and their joint share: branch 3 at q = (1/17, 0, 0), ×6, 31 cm⁻¹, 5.1 km/s, 24 ps, 5.4%; branch 1 at q = (1/17, 0, 1/5), ×12, 22 cm⁻¹, 2.8 km/s, 44 ps, 5.2%; branch 3 at q = (1/17, 0, 1/5), ×12, 40 cm⁻¹, 4.8 km/s, 12 ps, 4.1%; branch 2 at q = (1/17, 0, 0), ×6, 16 cm⁻¹, 2.7 km/s, 54 ps, 3.4%; branch 3 at q = (0, 0, 1/5), ×2, 27 cm⁻¹, 4.6 km/s, 35 ps, 2.4%; branch 2 at q = (1/17, 0, 1/5), ×12, 22 cm⁻¹, 2.6 km/s, 17 ps, 1.8%; branch 2 at q = (2/17, 1/17, 1/5), ×24, 44 cm⁻¹, 2.5 km/s, 9.6 ps, 1.3%; branch 1 at q = (1/17, 1/17, 2/5), ×12, 40 cm⁻¹, 2.5 km/s, 19 ps, 1.3%. The modes nearest Γ also stand for the longer waves that the mesh misses, so their shares, and those of the lowest frequencies, depend on the mesh. The four-phonon rates are sampled at random, so the lifetime and share of a mode that is scattered mostly that way can be far off.", "It would be 27% higher without four-phonon scattering, 1% higher with one isotope of each element, and 2% lower by relaxation times, which treat every collision as resisting the flow. Tunnelling between modes gives 8% of it, or 0.19 W/(m K), which is left out of the shares of the heat above. Our own correction for the longest sound waves, which phono3py's mesh samples poorly, gives 9% of the conductivity. In grains of 100 nm, whose walls scatter every phonon, it is 2.06 W/(m K), or 81% as much. That includes 0.19 W/(m K) of tunnelling, which was calculated again with the walls' scattering added to the modes' widths. Of the heat in those grains, tunnelling aside, half is carried below 72 cm⁻¹ and nine tenths below 245, and the lowest three branches carry 49%. With tunnelling, the conductivity within such a grain is 2.37 W/(m K) along a, 2.37 along b and 1.44 along c. Tunnelling isn't calculated again for the mean values without four-phonon scattering and with one isotope of each element, but is held at 0.19 W/(m K).", "By the fitted force constants, the lowest optical mode at Γ is 56 cm⁻¹, moving the atoms mostly perpendicular to c, with 47% of its kinetic energy on Se and 43% on Zn; and the lowest mode of the waves that double the cell, at A, is 36 cm⁻¹, moving the atoms mostly perpendicular to c, with 41% of its kinetic energy on Se, 36% on Zn and 17% on Ca. Under 40 cm⁻¹ the fit can be off by tens of cm⁻¹, and can hide a weak instability. A mode can be low because its atoms are heavy, so these shares needn't show which atom is held most loosely.", "At 600 K its phonons are strongly damped. Heat then also shifts their frequencies, which is left out, and can change the value by a third or more.", "A separate calculation of its harmonic spectrum, by frozen waves, found no imaginary mode at its own wavevectors."]}, "run_times": {"this_property": ["Drawing of randomly displaced supercells: 1 s on 4 vCPUs (AMD EPYC).", "r²SCAN single point, 110 runs: from 8 s (24 atoms, 4 k-points) to 29 s (40 atoms, 8 k-points) on 4 vCPUs (AMD EPYC), summing to 29 min.", "r²SCAN single point, 2 runs (40 atoms, 10 k-points): 9 to 10 s each on 16 vCPUs (AMD EPYC).", "r²SCAN DFPT permittivity and Born charges with their ground state (8 atoms, 147 k-points, further k-points of its own for the field's response): 53 s on 4 vCPUs (AMD EPYC).", "phono3py and FourPhonon, phonon Boltzmann transport with three-phonon scattering and randomly sampled four-phonon processes, after a fit of force constants to given forces (8 atoms, 1,445 three-phonon q-points): 3.1 min on 16 vCPUs (AMD EPYC).", "Together these used 2.9 vCPU-hours."]}}